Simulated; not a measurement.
{"formula": "CeFe3(BO3)4", "space_group": "R32", "property": "Bader charges", "method": {"name": "r²SCAN+U (U = 1 eV on Ce and 2.5 eV on Fe), with Bader's analysis of the density", "program": "our DFT code", "known_error": "In our tests on over 100 crystals, our DFT code's and VASP's mean charges of an element differed by 0.01 e in the median, and by about 0.3 e at most, in perchlorates, where our DFT code's match a calculation with all the electrons."}, "notes": ["A Bader charge is not an oxidation state: in a salt it's usually smaller, and in an alloy it also counts how the atoms share the space.", "Our own script averages the atoms' charges, and gives any maximum of the density on a bond between two like atoms of a non-metal or metalloid to those atoms.", "The remaining notes are on the crystal's structure and ground state.", "In our tests on oxides, the gap in r²SCAN with a U missed measured ones by 0.5 eV on average, and was about as often too wide as too narrow.", "r²SCAN+U can choose the wrong magnetic order, or give one to a crystal that really has none."], "structure": {"cell": {"a": 9.626, "c": 7.667}, "sites": [["Ce", "3a", 0, 0, 0], ["Fe", "9d", 0.5504, 0, 0], ["B", "3b", 0, 0, 0.5], ["B", "9e", 0.4464, 0, 0.5], ["O", "9e", 0.5897, 0, 0.5], ["O", "9e", 0.8564, 0, 0.5], ["O", "18f", 0.0257, 0.2154, 0.1865]], "relaxed_in": "r²SCAN+U (U = 1 eV on Ce and 2.5 eV on Fe)", "starting_structure": "a calculated one from the Alexandria database"}, "values": {"mean_charges_e": {"Ce": 2.25, "Fe": 2.02, "B": 2.42, "O": -1.5}, "mean_basin_volumes_Å3": {"Ce": 17.3, "Fe": 7.6, "B": 1.5, "O": 13.3}}, "ground_state": {"method": "r²SCAN+U", "program": "our DFT code", "energy_above_hull_meV_per_atom": 11, "magnetic_order": "antiferromagnetic"}, "run_times": {"this_property": ["Our DFT code, r²SCAN+U single point with Bader charges (40 atoms, 108 k-points, spin-polarised): 49 s on 16 vCPUs (AMD EPYC)."]}}